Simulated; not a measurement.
{"formula": "Hf4NiCuSb2", "space_group": "Pm", "property": "electric field gradients and quadrupole couplings", "method": {"name": "r²SCAN", "program": "our DFT code", "known_error": "In our tests on 74 crystals, none a known magnet or with a U, 83 quadrupole couplings lay typically 10% from the measured ones, but small ones can be far off, and in four salts with nearly degenerate d orbitals Fe's Mössbauer splittings were mostly 1.6 to 3 times too large."}, "notes": ["The gradients are for atoms at rest. Vzz is the tensor's principal value of largest size. A coupling is the size of eQVzz/h, for the isotope's tabulated quadrupole moment Q (Stone, IAEA, INDC(NDS)-0833, 2021). A site's number counts its element's sites in the structure's order.", "Spin–orbit coupling is left out, which can move the gradients at and beside Hf and Sb. In our tests it moved some heavy elements' by next to nothing, and Bi's in Bi₂Se₃ by over half.", "The gradient at Ni is less sure than the known error says. In our repeats of gradients over 0.3 × 10²¹ V/m² that passed our other checks, our DFT code's and VASP's sizes differed by over a quarter at 17 of 48 sites of Ni and 12 of 44 of Ir, against 4% of all others.", "The gradients are those of the magnetic state, whose order, uneven filling of the orbitals or slight distortion can give a site a gradient or an asymmetry that the structure's symmetry forbids. Where it makes a site's atoms differ, the largest is given. An NQR line leaves out the hyperfine field of that order, which would split it."], "caution": "Some of these results are doubtful; see the notes after them.", "structure": {"cell": {"a": 5.573, "b": 3.796, "c": 7.756, "beta": 109.02}, "sites": [["Hf", "1a", 0, 0, 0], ["Hf", "1a", 0.4295, 0, 0.4798], ["Hf", "1b", 0.0631, 0.5, 0.6559], ["Hf", "1b", 0.4856, 0.5, 0.1171], ["Ni", "1a", 0.3662, 0, 0.8515], ["Cu", "1b", 0.1189, 0.5, 0.2737], ["Sb", "1a", 0.8587, 0, 0.3503], ["Sb", "1b", 0.626, 0.5, 0.7773]], "relaxed_in": "r²SCAN", "starting_structure": "a calculated one from the Open Quantum Materials Database"}, "values": {"sites": {"Hf1": {"Vzz_1e21_V_per_m2": -5.88, "asymmetry": 0.89, "isotope": "177Hf", "quadrupole_coupling_size_MHz": 479, "highest_NQR_line_MHz": 93.9}, "Hf2": {"Vzz_1e21_V_per_m2": 9.9, "asymmetry": 0.57, "isotope": "177Hf", "quadrupole_coupling_size_MHz": 807, "highest_NQR_line_MHz": 167}, "Hf3": {"Vzz_1e21_V_per_m2": 9.29, "asymmetry": 0.23, "isotope": "177Hf", "quadrupole_coupling_size_MHz": 757, "highest_NQR_line_MHz": 161}, "Hf4": {"Vzz_1e21_V_per_m2": 6.06, "asymmetry": 0.18, "isotope": "177Hf", "quadrupole_coupling_size_MHz": 494, "highest_NQR_line_MHz": 105}, "Ni": {"Vzz_1e21_V_per_m2": -4.67, "asymmetry": 0.07, "isotope": "61Ni", "quadrupole_coupling_size_MHz": 18.3, "highest_NQR_line_MHz": 9.16}, "Cu": {"Vzz_1e21_V_per_m2": -3.76, "asymmetry": 0.23, "Vzz_axis": "at 78° to its shortest bond (to Sb)", "isotope": "63Cu", "quadrupole_coupling_size_MHz": 20.0, "highest_NQR_line_MHz": 10.1}, "Sb1": {"Vzz_1e21_V_per_m2": -2.27, "asymmetry": 0.71, "isotope": "121Sb", "quadrupole_coupling_size_MHz": 29.8, "highest_NQR_line_MHz": 8.28}, "Sb2": {"Vzz_1e21_V_per_m2": 1.6, "asymmetry": 0.35, "isotope": "121Sb", "quadrupole_coupling_size_MHz": 21.0, "highest_NQR_line_MHz": 6.15}}}, "ground_state": {"method": "r²SCAN", "program": "our DFT code", "energy_above_hull_meV_per_atom": 45, "magnetic_order": "antiferromagnetic", "kind_of_order_is_decided_in_this_method": false}, "notes_on_the_results": {"notes": ["By Löwdin's projections, Cu's d orbitals hold 9.62 electrons, and dxy + dx²−y² − (dxz + dyz)/2 − dz² is −0.01, with z along the axis of Vzz. These counts move charge from anions to cations, so they compare only between sites with like neighbours, and to about 0.03 electron. A positive imbalance makes Vzz more positive, but uneven p orbitals, which aren't counted, often outweigh it.", "At Hf1, Hf2, Hf3, Hf4, Ni, Sb1 and Sb2, a coarser mesh of k-points may change the gradient by up to a quarter, or by 0.04 × 10²¹ V/m² where it is small.", "Where the asymmetry is near 1, Vzz's sign and axis say little.", "The remaining notes are on the crystal's structure and ground state.", "The magnetic order is undecided, since the lowest states are too close to rank with confidence. DFT often gives a metal weak moments that the real one lacks, so this one's may not be real."]}, "run_times": {"this_property": ["Our DFT code, r²SCAN single point with electric field gradients, 2 runs (16 atoms, spin-polarised): 3.4 min (320 k-points) and 5.5 min (594 k-points) on 16 vCPUs (AMD EPYC).", "Our DFT code, r²SCAN single point (16 atoms, 320 k-points, spin-polarised): 4.0 min on 16 vCPUs (AMD EPYC).", "Together these used 3.4 vCPU-hours."]}}